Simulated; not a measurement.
{"material": "amorphous Si₇₈B₂₂ oxynitride with 70% N", "nominal_atomic_percent": {"B": 9.17, "N": 40.83, "O": 17.5, "Si": 32.5}, "how_its_cells_were_made": "The learned potential PET-MAD-S 1.6 cooled 6 melts of about 101 atoms (starting temperature 3900 to 4300 K) at 110 to 120 K/ps, with its pressure corrected to DFT's, to 45% of their starting temperature, and then to 300 K in a few ps. VASP, in r²SCAN+rVV10 without spin, then relaxed each glass's atoms and volume at 0 K. Springs kept the hot anions from pairing. So fast a quench leaves more disorder than a real glass has, and the composition may really crystallise or unmix.", "cell": "Number 6 of 6. One cell's values scatter about the glass's.", "atoms_in_the_cell": {"B": 9, "N": 41, "O": 18, "Si": 33}, "structure": {"method": "A learned potential's quench, last relaxed in r²SCAN+rVV10 by our DFT code.", "cubic_cell_side_angstrom": 10.331, "positions_angstrom": {"B": [[5.58, 7.5, 6.37], [7.35, 4.68, 2.33], [6.98, 2.33, 1.2], [7.02, 0.21, 2.97], [4.47, 8.5, 2.42], [1.67, 3.71, 7.24], [5.61, 4.53, 0.38], [10.14, 5.09, 7.65], [6.18, 8.91, 9.72]], "N": [[7.04, 1.95, 10.16], [4.18, 9.32, 1.36], [3.09, 3.19, 2.33], [3.11, 1.39, 0.06], [0.27, 3.65, 7.5], [9.4, 3.3, 9.87], [0.82, 1.1, 8.86], [3.0, 2.8, 5.09], [6.28, 4.74, 3.45], [6.46, 10.0, 8.85], [1.84, 4.05, 10.24], [5.31, 8.91, 6.41], [7.04, 8.41, 0.43], [6.8, 3.86, 1.04], [8.55, 1.51, 7.9], [2.39, 4.86, 6.69], [7.46, 2.64, 5.09], [4.33, 4.0, 0.08], [5.33, 7.29, 2.45], [1.62, 0.47, 5.45], [1.76, 8.03, 2.92], [5.81, 5.93, 0.0], [3.9, 8.66, 3.91], [2.68, 0.7, 2.87], [9.7, 7.93, 1.51], [7.69, 6.1, 1.9], [7.31, 1.57, 2.43], [10.05, 2.48, 4.09], [7.17, 4.25, 8.28], [10.26, 5.72, 8.95], [1.38, 9.74, 0.71], [5.71, 6.53, 7.43], [10.24, 5.95, 6.45], [7.99, 9.51, 2.77], [8.57, 3.88, 2.79], [0.16, 9.96, 3.67], [5.3, 4.2, 5.95], [8.8, 0.39, 5.32], [3.68, 0.57, 7.68], [3.63, 5.63, 4.08], [8.95, 10.32, 0.02]], "O": [[5.03, 8.26, 9.31], [8.8, 7.96, 5.01], [2.46, 2.57, 7.57], [1.76, 7.35, 7.82], [4.12, 0.62, 5.16], [2.06, 7.33, 5.4], [5.11, 2.4, 3.7], [1.51, 7.15, 0.15], [6.1, 10.24, 3.93], [3.0, 5.78, 1.57], [10.25, 5.29, 1.37], [9.59, 5.91, 3.8], [10.32, 8.69, 8.96], [5.73, 7.01, 5.08], [3.51, 6.16, 9.09], [6.23, 0.99, 6.7], [7.74, 5.58, 5.91], [1.29, 4.67, 3.49]], "Si": [[7.64, 3.51, 9.66], [1.57, 6.38, 6.56], [8.32, 2.42, 3.61], [7.76, 0.71, 9.28], [1.09, 8.19, 1.39], [10.1, 4.1, 3.47], [6.02, 3.43, 4.57], [0.09, 0.94, 4.81], [0.24, 10.1, 9.8], [3.51, 2.06, 3.58], [0.73, 7.27, 9.05], [2.75, 4.76, 2.79], [9.28, 6.41, 2.1], [0.18, 4.55, 10.24], [6.54, 5.05, 6.98], [2.83, 7.33, 4.01], [6.45, 6.98, 1.18], [2.94, 0.07, 1.23], [3.1, 5.25, 0.0], [3.1, 2.96, 0.65], [5.33, 10.24, 7.56], [8.98, 9.37, 4.19], [5.4, 6.16, 3.74], [2.99, 1.32, 6.14], [2.56, 1.3, 8.75], [4.96, 9.6, 4.86], [9.96, 2.35, 8.48], [5.04, 6.68, 9.0], [3.62, 4.33, 5.61], [7.75, 1.4, 6.29], [8.45, 9.11, 1.17], [9.02, 6.38, 5.35], [1.86, 9.81, 3.81]]}}, "density": {"method": "The volume that VASP's r²SCAN+rVV10 gave after the learned potential's quench.", "known_error": "It was 4% from the measured density (root mean square) in 45 oxide glasses and dense films.", "g_per_cm3": 2.84}, "thermal_conductivity": {"method": "Calculated by the harmonic theory of Allen and Feldman, in r²SCAN+rVV10 without spin, by our plane-wave PAW DFT code. That relaxed the cell's atoms again at its volume, to 0.003 eV/Å, and found its force constants by perturbation theory, at 500 eV and Γ. They were interpolated to 4×4×4 wavevectors, with the long-ranged forces of the Born charges. A mode's diffusivity sums its couplings to the others by the heat flux, and we gave that sum's delta function a Gaussian's standard deviation of 1.9 meV, which is four spacings of the lower half of the modes. The modes have Bose–Einstein statistics, and the structure is frozen at every temperature. Anharmonicity, the long free paths of sound waves, any electrons' heat and a film's interfaces are left out.", "known_error": "It usually reads low, and it failed its check on films. For about 55 bulk oxide glasses at room temperature, it gave a median 0.8 of the measured value, and 0.65 to 1.1 for eight in ten. About a quarter of those were measured as diffusivities, which we multiplied by our own heat capacities. For 19 oxide and nitride films the median was 0.8 too, but that range was 0.5 to 1.6, and it predicted the changes between one laboratory's films no better than assuming none. In–Zn and In–Ga–Zn oxides read 0.45 to 0.75, and no oxide of Hf or Zr could be checked. Other temperatures are nearly unchecked, and the cold values can be much lower still, as Si₃N₄'s was at 100 K.", "cautions": ["Some of these results are doubtful; see the notes after them."], "at_300_k_w_per_m_k": 1.31, "along_x_y_and_z_at_300_k_w_per_m_k": [1.22, 1.41, 1.3], "by_temperature_w_per_m_k": {"100 K": 0.474, "150 K": 0.769, "200 K": 1.0, "250 K": 1.18, "300 K": 1.31, "400 K": 1.49, "500 K": 1.61, "600 K": 1.68}, "notes_on_the_results": {"cautions": ["In this cell, halving or doubling the Gaussian changes the value at 100 K by 14%."]}}, "dielectric_response": {"method": "Perturbation theory in r²SCAN+rVV10 by our DFT code, on a shifted 2×2×2 mesh, with the ions' part from the harmonic modes at Γ. One soft mode can dominate that part in a cell.", "known_error": "These weren't themselves checked against measurements. In 356 oxide cells both constants were a median 2% above those of a method in VASP, whose static constant erred by about 25% against measured oxides. That one was 1.6 to 1.8 times too high for five of nine films with much La or Zr, and only 0.4 to 0.6 of the four highest measured constants, those of Nb₂O₅, SrTa₂O₆, LaLuO₃ and a bismuth borate.", "electronic_dielectric_constant": 3.6, "static_dielectric_constant": 7.95, "mean_born_charges_e": {"B": 2.17, "N": -2.3, "O": -1.99, "Si": 3.36}}, "run_times": ["r²SCAN+rVV10 relaxation, perturbation theory with a field and Allen–Feldman sums in our DFT code (101 atoms): 314 s on 16 vCPUs (AMD EPYC)."]}